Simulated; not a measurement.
{"step": "CoCl2* → CoCl* + Cl*", "covered_by": "I*, 6 in the cell, or 5.1 a nm²", "face": "CoSi(100)", "about": "Part of a network of reactions for the thermal atomic layer deposition of CoSi on itself. The slab was cut from the crystal at rev-vdW-DF2's lattice (a = 4.419 Å), and is 7.5 Å thick, with its lowest 50% of atoms held and Co and Si outermost. In rev-vdW-DF2 it had the lowest surface energy, by only 1 to 3%, of 29 endings of 6 low-index faces that aren't polar, each in its smallest cell, at chemical potentials midway between those of the film's equilibria with its two neighbouring solids. In rev-vdW-DF2's tests of this slab with Cl, CO and an adatom, a finer k-mesh than the energies' moved an energy of adsorption by up to 0.008 eV (0.5%), a wider cell (where the site was the same) by 0.005 eV (0.3%), and more held layers by 0.01 eV (0.7%), where the percentages are of those energies' mean size. The clean slab has no moment in rev-vdW-DF2, but r²SCAN+rVV10 has a magnetic state that is 20 meV an atom lower, which isn't used.", "method": "Plane-wave PAW DFT in our DFT code. rev-vdW-DF2 made the structures and vibrations, from starts that learned potentials proposed, and r²SCAN+rVV10, optB88-vdW and RPBE are single points on those structures. optB88-vdW is close kin to rev-vdW-DF2, so their agreement shows little. RPBE has no dispersion, so it binds large fragments too weakly, to the slab and to each other. A star marks what is adsorbed. Energies are electronic, with no zero-point energy unless they say so. PET-MAD ran with D3 dispersion. The slab is Co48Si48, with its lowest 48 atoms held, in a cell of 1.17 nm² by 22.5 Å, with a dipole correction. Its k-mesh is 2×2 shifted for structures and 3×3 for energies, which are extrapolated from a Gaussian smearing of 0.2 eV. Each energy had a search for lower electronic states. rev-vdW-DF2's also tested for a magnet, and the other methods have spin only where it found one. In a bond or a structure the slab's atoms are marked (s) and the layer's (l), and z is from the slab's highest atom under the layer alone. Atoms count as bonded within 1.22 times the sum of their covalent radii plus 0.1 Å, and hollows of different stacking aren't told apart. Wavenumbers are with the slab held still, so by the reduced mass the stretch of a bond to one of its atoms is too low, by up to about half where that atom is much the lighter. The layer is held still too, so the stretch of a heavy atom's bond to one of its light atoms can be several times too low. The layer's copies are spectators, and whatever the equation names is added to them. Every structure has that same count, which stay whole on the slab but are arranged anew, and its energy is taken against the layer alone, as its own search arranged it, which needn't be the lowest way. What is added can squeeze the spectators into the rest of a small cell, which can cost more than on a wide face at this coverage. Only a metal atom that is added, bare or in a complex, may bond to spectators, and not if one of its ligands is their like. Any other bond to one counts as another species, and so as another step. Whether such a layer would form, or last at a process's temperature, isn't tested here. Each reactant and product is at its lowest found, in a cell of its own with the whole layer. But CoCl2* was sought by landing the free molecule, so a lower form may lie behind a barrier. A path may pass through such a form, and the values still count from the given one.", "the_layer_alone_in_rev-vdW-DF2": {"copies_by_their_bonds": {"I to 1 Co and 1 Si": 6}}, "search": "The learned potential PET-MAD began 18 scans and 40 guesses with the bonds half made, tried tops in 64 further arrangements of the spectators, and refined the lowest. DFT tried 3 of its lowest paths, and a lower one may exist. Moves between sites, of the spectators too, are taken to be faster than the step.", "known_errors": ["Against 15 barriers of small molecules on Ru, Rh, Ir and NiAl, derived from measurements (three are those of functionals that match molecular beams, one of them RPBE), the mean absolute error was 0.41 eV (46% of the mean size) in rev-vdW-DF2, 0.50 (55%) in r²SCAN+rVV10, 0.35 (39%) in optB88-vdW and 0.16 (18%) in RPBE. On average rev-vdW-DF2 put the 7 from the gas 0.56 eV (77%) too low, the 5 splittings on the surface 0.29 eV (31%) too low and the 3 recombinations 0.28 eV (22%) too high. In rev-vdW-DF2, 29 differences between them of over 0.2 eV (0.87 on average) were 58% off, and 86% had the right sign. So rev-vdW-DF2 missed our pass mark (0.2 eV and 25%, with differences under 50% off and 85% right in sign). RPBE met it. Trends between faces are barely tested. No measured case had a halogen, a precursor or a large ligand, or was on Mo or a silicide.", "In all 26 whole reactions that were checked against tabulated enthalpies (of metal halides, carbonyls and RuO₄), all four methods put the way from the gaseous precursor to the film too far uphill, by a mean 1.6 to 1.9 eV a molecule (47% to 57% of the mean size). Their spread doesn't show this error, and how it's shared among the steps is unknown.", "That check is of clean faces. Among spectators only two values were checked, water's binding among O on Ru and CO's barrier to burning among O on Rh (with 0.44 of a layer, against the measured 0.5), and the mean absolute error was 0.18 eV (20% of the mean size) in rev-vdW-DF2, 0.33 (37%) in r²SCAN+rVV10, 0.18 (21%) in optB88-vdW and 0.27 (30%) in RPBE. These are too few for a pass.", "A lower arrangement may exist. A fragment that is no step's reactant has seldom had such a start.", "Of 161 random states and tops on covered faces, a search twice as long from another seed found one lower by over 0.1 eV for 29 (18%), by 1.12 eV at most, and only a higher one for 25. It found one for 1 of the 2 that had none.", "In 14 random cases with no spin in the narrower cells, VASP's r²SCAN+rVV10 gave the saddles' heights over their two ends within 0.008 eV of this program's on average (1.0% of their mean size), and 0.04 eV at worst."], "outcome": "The top is a saddle that was converged on DFT's forces, with a negative curvature along its mode. DFT relaxations from its two sides gave the structures before and after it. Those could stop at 0.05 eV/Å, so either may be a shelf and no true minimum.", "top_above_the_reactants_eV": {"covered": {"r²SCAN+rVV10": 0.61, "optB88-vdW": 0.51, "RPBE": 0.69}, "clean": {"rev-vdW-DF2": 0.65, "r²SCAN+rVV10": 0.76, "optB88-vdW": 0.64, "RPBE": 0.5}}, "top_above_the_free_molecule_eV": {"covered": {"r²SCAN+rVV10": -0.75, "optB88-vdW": -1.32, "RPBE": 0.46, "signs": "differ, but only by RPBE's"}, "clean": {"rev-vdW-DF2": -3.33, "r²SCAN+rVV10": -2.68, "optB88-vdW": -3.22, "RPBE": -2.11}}, "top_above_the_products_eV": {"covered": {"r²SCAN+rVV10": 0.52, "optB88-vdW": 0.57, "RPBE": 0.54}, "clean": {"rev-vdW-DF2": 0.18, "r²SCAN+rVV10": 0.17, "optB88-vdW": 0.18, "RPBE": 0.22}}, "reaction_energy_eV": {"covered": {"rev-vdW-DF2": 0.0, "r²SCAN+rVV10": 0.09, "optB88-vdW": -0.07, "RPBE": 0.15, "range": "0.22 eV, of values near zero (0.16 eV without RPBE)", "signs": "differ"}, "clean": {"rev-vdW-DF2": 0.47, "r²SCAN+rVV10": 0.59, "optB88-vdW": 0.45, "RPBE": 0.29}}, "rise_of_the_top_from_the_clean_face_eV": {"r²SCAN+rVV10": 1.93, "optB88-vdW": 1.9, "RPBE": 2.57, "signs": "agree"}, "entrance": "PET-MAD pressed the molecule through the layer onto the slab and lifted it off in several ways, and DFT relaxed only the highest point of the lowest one or two, with the height of its centre held and springs that keep its bonds from stretching far, which can raise it. A point whose layer then moved by over 0.8 Å is passed over, so the easiest way in may be lower. It lay 4.7 Å from the slab, and at -1.15 eV against the free molecule in rev-vdW-DF2. So no clear barrier over the gas was seen, but the potential may hide one further in.", "rates": {"about": "By transition-state theory, at kT/h over the highest in free energy of the top and the two sides, with no tunnelling, diffusion or count of equivalent paths. Where two fragments meet, a constant is per site, and is to be multiplied by both coverages. The adsorbate's atoms vibrate harmonically on a rigid slab, with imaginary modes and those under 50 cm⁻¹ raised to that, which understates the entropy of what is loosely bound. They leave out the layer's own vibrations and the entropy of its arrangements.", "°C": [200, 300, 400], "forward": {"rev-vdW-DF2_zero_point_change_to_the_top_eV": 0.0, "rev-vdW-DF2_prefactor_over_the_top_at_300_°C_per_s": "1.7e+12", "log10_rate_constant_per_s": {"rev-vdW-DF2": [7.1, 8.0, 8.6], "r²SCAN+rVV10": [5.7, 6.9, 7.7], "optB88-vdW": [6.8, 7.8, 8.4], "RPBE": [4.9, 6.2, 7.1], "range": [2.2, 1.8, 1.5], "range_without_RPBE": [1.4, 1.1, 0.9]}}, "backward": {"rev-vdW-DF2_zero_point_change_to_the_top_eV": -0.01, "rev-vdW-DF2_prefactor_over_the_top_at_300_°C_per_s": "3.3e+12", "log10_rate_constant_per_s": {"rev-vdW-DF2": [7.4, 8.3, 8.9], "r²SCAN+rVV10": [7.1, 8.0, 8.7], "optB88-vdW": [6.5, 7.5, 8.3], "RPBE": [6.9, 7.9, 8.6], "range": [0.9, 0.8, 0.6], "range_without_RPBE": [0.9, 0.8, 0.6]}}, "from_the_gas": {"about": "Of an ideal gas that is trapped at every collision, and then either leaves or takes this step, on 15 sites a nm². It assumes a free way to where the path begins, which may be a ready hole in the layer, so the real chance may be orders of magnitude lower.", "collisions_per_site_and_s_at_10_Pa": [7100.0, 6400.0, 5900.0], "log10_chance_per_collision_if_the_way_in_is_free": {"rev-vdW-DF2": [0.0, 0.0, 0.0], "r²SCAN+rVV10": [0.0, -0.1, -0.5], "optB88-vdW": [0.0, 0.0, 0.0], "RPBE": [-11.3, -10.2, -9.5], "range": [11.3, 10.2, 9.5], "range_without_RPBE": [0.0, 0.1, 0.5]}}}, "in_rev-vdW-DF2": {"apart": {"CoCl2*": "Co to 3 Co and 2 Si; Cl to 1 Co; Co to a spectator's I", "CoCl*": "Co to 3 Co and 2 Si; Cl to 1 Co; Co to a spectator's I (×2)", "Cl*": "Cl to 1 Si"}, "along_the_path": {"before": {"eV_against_the_top_on_the_structures_mesh": -0.38, "parting_Co1–Cl3_Å": 2.33, "bonded": "Co to 3 Co and 2 Si; Cl to 1 Co (×2); Co to a spectator's I"}, "top": {"eV_against_the_top_on_the_structures_mesh": 0.0, "parting_Co1–Cl3_Å": 3.15, "bonded": "Co to 3 Co and 2 Si; Cl to 1 Co; Cl to 1 Co and 1 Si; Co to a spectator's I"}, "after": {"eV_against_the_top_on_the_structures_mesh": -0.01, "parting_Co1–Cl3_Å": 3.42, "bonded": "Co to 2 Co and 2 Si; Cl to 1 Co; Cl to 1 Co and 1 Si; Co to a spectator's I"}}, "at_the_top": {"bonds_to_the_slab_Å": {"Co1–Si(s)": [2.17, 2.26], "Co1–Co(s)": [2.54, 2.62, 2.79], "Cl2–Co(s)": [2.29], "Cl3–Co(s)": [2.26], "Cl3–Si(s)": [2.54]}, "own_bonds_Å": {"Co1–Cl2": 2.19}, "bader_charge_e": -1.04, "bader_charges_e": {"Co1": -0.02, "Cl2": -0.47, "Cl3": -0.54}, "work_function_eV": {"the_layer_alone": 5.25, "with_it": 5.12}, "wavenumbers_cm-1": "59i 110 123 135 194 209 239 251 326", "to_the_nearest_spectators_Å": ["Co1–I(l) 2.50", "Cl3–I(l) 3.54", "Cl2–I(l) 3.63"], "structure_Å": "Co1 0.00 0.00 1.12; Cl2 0.72 1.74 2.23; Cl3 -3.01 -0.37 1.98; Co(s) 0.15 -1.56 -0.98; Si(s) -0.92 0.70 -0.82; Si(s) 1.80 0.00 -0.09; Co(s) 0.70 2.15 -0.03; Co(s) -2.33 -0.93 -0.10; Si(s) -4.48 0.04 -0.04; I(l) 0.47 -2.17 2.27; I(l) -3.36 -3.89 1.81; I(l) -2.32 3.71 2.28"}}, "doubts": ["Some of these results are doubtful; see the notes after them."], "notes_on_the_results": {"doubts": ["CoCl2* has a moment, but r²SCAN+rVV10 would make the whole slab a magnet. So that method ran without spin, and its energy includes rev-vdW-DF2's change with spin, of -0.08 eV.", "CoCl* has a moment, but r²SCAN+rVV10 would make the whole slab a magnet. So that method ran without spin, and its energy includes rev-vdW-DF2's change with spin, of 0.00 eV.", "CoCl* on the clean face has a moment, but r²SCAN+rVV10 would make the whole slab a magnet. So that method ran without spin, and its energy includes rev-vdW-DF2's change with spin, of -0.07 eV.", "The clean face's top has a moment, but r²SCAN+rVV10 would make the whole slab a magnet. So that method ran without spin, and its energy includes rev-vdW-DF2's change with spin, of -0.02 eV."]}, "run_times": ["a search for a fragment's layers with the learned potential PET-MAD (108 atoms): 1,968 s on 16 vCPUs (AMD EPYC).", "anneals by molecular dynamics, and relaxations with a learned potential, and not DFT (102 atoms): 133 s on one shared H100.", "relaxations with a learned potential, and not DFT (102 atoms): 2 s on one shared H100.", "rev-vdW-DF2 relaxation of a slab in our DFT code, 5 runs (102 atoms): 78 to 156 s each on 16 vCPUs (AMD EPYC).", "rev-vdW-DF2 single point on a slab in our DFT code, with a search for lower electronic states, 2 runs (102 atoms): 55 to 477 s each on 16 vCPUs (AMD EPYC, Intel Xeon).", "a search for a fragment's poses with the learned potential PET-MAD (99 atoms): 795 s on 16 vCPUs (AMD EPYC).", "a search for a step's saddles with the learned potential PET-MAD, 2 runs (99 to 105 atoms): 1,313 to 1,783 s each on 16 vCPUs (AMD EPYC, Intel Xeon).", "a search for a fragment's poses among spectators with the learned potential PET-MAD (105 atoms): 836 s on 16 vCPUs (Intel Xeon).", "rev-vdW-DF2 search for a saddle and its ends in our DFT code, with the learned potential PET-MAD choosing the steps (105 atoms): 4,434 s on 16 vCPUs (AMD EPYC).", "r²SCAN+rVV10 single point on a slab in our DFT code, with a search for lower electronic states, 2 runs (102 to 105 atoms): 220 to 409 s each on 16 vCPUs (AMD EPYC, Intel Xeon).", "optB88-vdW single point on a slab in our DFT code, with a search for lower electronic states, 2 runs (102 to 105 atoms): 56 to 69 s each on 16 vCPUs (AMD EPYC, Intel Xeon).", "RPBE single point on a slab in our DFT code, with a search for lower electronic states, 2 runs (102 to 105 atoms): 61 to 139 s each on 16 vCPUs (AMD EPYC, Intel Xeon).", "rev-vdW-DF2 single point on a slab in our DFT code, with a search for lower electronic states (105 atoms): 283 s on 32 vCPUs (Intel Xeon).", "rev-vdW-DF2 force constants of an adsorbate by finite differences in our DFT code (105 atoms): 442 s on 16 vCPUs (AMD EPYC)."]}